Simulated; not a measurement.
{"formula": "Ba3CeU2O9", "space_group": "P3m1", "property": "relaxed structure and formation energy", "method": {"name": "r²SCAN+U (U = 1 eV on Ce and 1 eV on uranium)", "program": "dft", "known_error": "On oxides and halides of Ce and uranium in our tests, it missed measured formation enthalpies by 0.04 eV per atom on average."}, "notes": ["A learned potential took the relaxation's first steps, and DFT finished it. No distortion of lower symmetry was looked for, except any that an order of spins or orbitals brings, so the crystal may be unstable against one.", "The values with spin–orbit coupling rest on a further run, with no atom moved and the spins started along c. All the others leave it out.", "The hull is built from a list of measured and predicted phases of these elements, in the same method. Most of those were relaxed by a learned potential and then loosely by DFT, which in a few left the potential's cell as it was.", "The energies of the metals with a U, and of O₂, F₂ and Cl₂, each have a shift that is fitted to measured formation enthalpies.", "A label such as Ba1 counts that element's sites, in the structure's order.", "The formation energy is relative to bcc Ba, Ce's fitted energy, uranium's fitted energy and O₂'s fitted energy.", "Our list of phases has no other structure of this formula, so none was compared.", "The moments on uranium are the spins alone, without the orbital moment, which opposes the spin and is usually as large or larger. The real moments on uranium, and their order, may be quite different, or they may vanish.", "Uranium has no stable isotope, so this crystal is radioactive.", "Its two gaps alone don't show whether spin–orbit coupling has inverted the bands.", "The formation energy isn't corrected for spin–orbit coupling.", "In our tests on UO₂, CeO₂ and CeF₃, the gap in r²SCAN+U was about 1 to 3 eV too narrow (against the measured gaps in Chen and Kaltsoyannis, J. Phys. Chem. C 126, 11426, 2022; Lukens et al., Chemical Science, 2023; and Itoh et al., Journal of Luminescence, 2009).", "With spin–orbit coupling a gap in r²SCAN+U is usually too narrow, unless the bands are inverted, so it needn't be nearer the real one than the gap without.", "r²SCAN+U can choose the wrong magnetic order, or give one to a crystal that really has none.", "With a U, an order of the f orbitals can distort a crystal far more than it really does."], "caution": "Some of these results are doubtful; see the notes after them.", "values": {"formation_energy_eV_per_atom": -3.45, "energy_above_hull_meV_per_atom": 60, "band_gap_eV": 0.66, "gap_is_direct": false, "least_direct_gap_eV": 0.89, "density_g_per_cm3": 7.22, "volume_Å3_per_atom": 17.98, "magnetic_order": "ferrimagnetic", "kind_of_order_is_decided_in_this_method": false, "net_moment_μB_per_formula_unit": 2.0, "band_gap_with_spin_orbit_eV": 0.43, "dimensions_of_bonding": 3, "is_polar": true, "nearest_neighbours_Å": {"U–O": 2.13, "Ce–O": 2.29, "Ba–O": 2.8}, "neighbours": {"Ba1 and Ba2": "12 O (3 at 2.80 to 2.83 and 9 at 3.17 to 3.56 Å) [BaO₁₂ cuboctahedron]", "Ba3": "12 O (3 at 2.91, 6 at 3.17 and 3 at 3.48 Å) [BaO₁₂ cuboctahedron]", "Ce": "6 O (3 at 2.29 and 3 at 2.40 Å) [CeO₆ octahedron, angles 83 to 95°]", "U1": "6 O (3 at 2.20 and 3 at 2.27 Å) [UO₆ octahedron, angles 83 to 95°]", "U2": "6 O (3 at 2.13 and 3 at 2.18 Å) [UO₆ octahedron, angles 86 to 94°]", "O1 and O3": "1 U at 2.13 to 2.20 Å, 1 Ce at 2.29 to 2.40 Å and 4 Ba (1 at 2.80 to 2.83 and 3 at 3.17 to 3.53 Å)", "O2": "2 U at 2.18 and 2.27 Å (174° apart) and 4 Ba (1 at 2.91, 2 at 3.17 and 1 at 3.56 Å)"}, "shortest_distances_of_other_pairs_Å": {"Ba–U": 3.64, "Ba–Ce": 3.7}, "lowest_mixture_of_other_formulas": [{"formula": "Ba2CeUO6", "space_group": "P-1", "share_of_atoms": 0.667, "formation_energy_eV_per_atom": -3.545, "structure_is_by_analogy": true}, {"formula": "BaUO3", "space_group": "Pnma", "share_of_atoms": 0.333, "formation_energy_eV_per_atom": -3.439, "structure_is_from": "the Materials Project"}], "energy_above_that_mixture_meV_per_atom": 60}, "structure": {"cell": {"a": 6.308, "c": 7.824}, "sites": [["Ba", "1a", 0, 0, 0], ["Ba", "1b", "1/3", "2/3", 0.3391], ["Ba", "1c", "2/3", "1/3", 0.656], ["Ce", "1a", 0, 0, 0.4723], ["U", "1b", "1/3", "2/3", 0.8044], ["U", "1c", "2/3", "1/3", 0.1303], ["O", "3d", 0.1787, 0.8213, 0.6243], ["O", "3d", 0.51, 0.49, 0.9575], ["O", "3d", 0.8314, 0.1686, 0.2751]], "relaxed_in": "r²SCAN+U (U = 1 eV on Ce and 1 eV on uranium)", "before_relaxation": {"source": "a calculated one from the Alexandria database", "space_group": "P-3m1", "cell": {"a": 6.326, "c": 7.75}, "sites": [["Ba", "1a", 0, 0, 0], ["Ba", "2d", "1/3", "2/3", 0.337], ["Ce", "1b", 0, 0, 0.5], ["U", "2d", "1/3", "2/3", 0.8354], ["O", "3e", 0.5, 0, 0], ["O", "6i", 0.1715, 0.8285, 0.6731]]}}, "notes_on_the_results": {"notes": ["The crystal's relaxation began in space group P-3m1 with 15 atoms in the primitive cell, and didn't keep that symmetry.", "Through its 12 O, Ba1 shares faces with 6 Ba, 2 Ce and 6 U, and corners with 12 Ba. Through their 12 O, Ba2 and Ba3 each share faces with 6 Ba, 3 Ce and 5 U, and corners with 12 Ba. Through its 6 O, Ce shares faces with 8 Ba, and corners with 6 U. Through its 6 O, each U shares faces with 8 Ba, and corners with 3 Ce and 3 U (U–O–U 174°).", "The magnetic order is undecided, since the lowest states are too close to rank with confidence.", "Occupations of the f shells' natural orbitals, out of 1 for each spin, with U = 1 eV on Ce and 1 eV on uranium: Ce, majority 0.99, 0.04 × 3, 0.01 × 3 and minority 0.03 × 3, 0.01 × 3, 0.00; U2, majority 0.99, 0.23 × 3, 0.09, 0.08 × 2 and minority 0.18 × 3, 0.08 × 3, 0.00; U1, majority 0.98 × 2, 0.15 × 2, 0.09, 0.05 × 2 and minority 0.11 × 2, 0.10, 0.05 × 2, 0.04, 0.00. These 5f orbitals are found without spin–orbit coupling, which would mix them, so the real states are combinations of them.", "The electrons with a U may settle in several states, and this is the lowest that a search found in this cell. The orbitals with a U have less symmetry than the starting structure, and the atoms were free to follow. The moment on Ce is the spin alone, without the orbital moment, which opposes the spin and is usually larger.", "The band gap runs from the top of the valence bands at K in the minority spin to the bottom of the conduction bands at Γ in the other. The least direct gap within one spin lies at A."]}, "run_times": {"relaxation_and_ground_state": ["The learned potential PET-OMat, first guess at the structure, which DFT may not use (15 atoms): 7 s on 4 vCPUs (AMD EPYC).", "r²SCAN+U single point, 14 runs (15 atoms): from 39 s (18 k-points, spin-polarised, light settings) to 4.0 min (144 k-points, spin-polarised, light settings) on 4 vCPUs (Intel Xeon), summing to 27 min.", "r²SCAN+U single point, 14 runs (30 atoms, spin-polarised): from 20 s (50 k-points, light settings) to 4.5 min (72 k-points, light settings) on 16 vCPUs, summing to 24 min.", "r²SCAN+U search for the lowest filling of the orbitals, 3 runs (15 atoms, 18 k-points, spin-polarised, light settings): 56 s to 7.2 min each on 4 vCPUs (Intel Xeon), summing to 13 min.", "r²SCAN+U relaxation, 2 runs (15 atoms, 100 k-points, spin-polarised): 51 s (2 steps) and 14 min (22 steps) on 16 vCPUs (Intel Xeon).", "r²SCAN+U single point with band energies, 2 runs (15 atoms, 144 k-points, spin-polarised): 25 s (bands at 17 k-points) and 1.9 min (bands at 85 k-points) on 16 vCPUs.", "r²SCAN+U single point with band energies (15 atoms, 4×4×4 k-mesh, bands at 15 k-points, spin-polarised): 2.2 min on 4 vCPUs (Intel Xeon).", "r²SCAN+U+SOC single point with band energies, 2 runs (15 atoms, 4×4×4 k-mesh): 91 s (bands at 15 k-points) and 7.3 min (with a search for the band edges over many further k-points) on 16 vCPUs.", "Together these used 16 vCPU-hours."]}}